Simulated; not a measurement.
{"formula": "CaSn2Ge", "space_group": "P4/mmm", "property": "plasma frequency and Fermi velocity", "method": {"name": "r²SCAN", "program": "The DFT code and BoltzTraP2 26.3.1", "known_error": "In our tests on 28 metals, its plasma frequencies missed the measured ones by 13% in the median and were mostly too high, most of all in the magnets Fe and FeSn, at 1.7 and 2.6 times the measured."}, "notes": ["BoltzTraP2 interpolated the bands from 9240 irreducible k-points. The sums over the Fermi surface are at 300 K, without spin–orbit coupling. The plasma frequency is Drude's, unscreened. All electrons are taken to have one mean free path λ, which isn't calculated. Correlations that make electrons heavier are left out.", "The remaining notes are on the crystal's structure and ground state.", "r²SCAN puts grey tin, the reference for Sn, about 0.1 eV per atom too far below white tin, the metal (against the real difference in Mehl et al., arXiv:2010.07168). So a metal's formation energy can be about 0.1 eV too high for each Sn atom, as our fit to measured intermetallics also finds, with a wide scatter. That changes its energy above the hull only where elemental Sn is a competing phase."], "structure": {"cell": {"a": 4.565, "c": 4.69}, "sites": [["Ca", "1a", 0, 0, 0], ["Sn", "2e", 0, 0.5, 0.5], ["Ge", "1c", 0.5, 0.5, 0]], "relaxed_in": "r²SCAN", "starting_structure": "a calculated one from the Alexandria database"}, "values": {"plasma_frequency_eV": 5.57, "rms_fermi_velocity_1e5_m_per_s": 9.56, "resistivity_times_mean_free_path_1e-16_ohm_m2": 16.4, "lowest_plasma_frequency_eV": 5.37, "highest_plasma_frequency_eV": 5.67, "resistivity_times_mean_free_path_along_best_axis_1e-16_ohm_m2": 16.4, "resistivity_times_mean_free_path_along_worst_axis_1e-16_ohm_m2": 16.4}, "ground_state": {"method": "r²SCAN", "program": "dft", "energy_above_hull_meV_per_atom": 144, "magnetic_order": "none"}, "notes_on_the_results": {"notes": ["The plasma frequency is 5.67 eV in the ab plane and 5.37 along c, with a root mean square of 5.57. On their own k-mesh, these sums have 0.32 states per eV and atom at the Fermi level."]}, "run_times": {"this_property": ["r²SCAN single point with band energies, 8 runs (4 atoms, 432 k-points): from 10 s (bands at 320 k-points) to 17 s (bands at 201 k-points) on 4 vCPUs, summing to 1.8 min.", "r²SCAN single point with band energies, 5 runs (4 atoms, 432 k-points): from 13 s to 16 s (both of those: bands at 3,080 k-points) on 16 vCPUs, summing to 72 s.", "BoltzTraP2, band interpolation and Boltzmann transport, 4 runs (4 atoms, 3 bands): from 6 s (80 irreducible k-points) to 18 s (1,276 irreducible k-points) on 4 vCPUs (AMD EPYC), summing to 41 s.", "BoltzTraP2, band interpolation and Boltzmann transport, 2 runs (4 atoms, 3 bands): 52 s (3,360 irreducible k-points) and 7.8 min (9,240 irreducible k-points) on 32 vCPUs (AMD EPYC).", "Together these used 5.1 vCPU-hours."]}}